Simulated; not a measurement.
{"formula": "La3YAg2", "space_group": "Pmc2_1", "property": "relaxed structure and formation energy", "method": {"name": "r²SCAN", "program": "dft", "known_error": "On alloys and other crystals with few anions or none in our tests, it missed measured formation enthalpies by 0.05 eV per atom and volumes by 1.5% on average. Its competing phases and elements may have used any of our builds. Put on one zero, their energies agreed within 0.13 meV per atom in nine of ten, but about one magnetic run in fifty ended in another state."}, "notes": ["A learned potential took the relaxation's first steps, and DFT finished it. No distortion of lower symmetry was looked for, except any that an order of spins or orbitals brings, so the crystal may be unstable against one.", "The hull is built from a list of measured and predicted phases of these elements, in the same method. Most of those were relaxed by a learned potential and then loosely by DFT, which in a few left the potential's cell as it was.", "In our tests the cohesive energies of 22 transition metals missed by 0.4 eV per atom on average, and a compound carries its elements' errors in proportion.", "The states at the Fermi level are averaged over about 0.1 eV.", "A label such as La1 counts that element's sites, in the structure's order.", "The formation energy is relative to double hcp La, hcp Y (ferromagnetic in r²SCAN, unlike the real metal; the moments lower that metal by about 40 meV per Y atom) and fcc Ag.", "Our list of phases has no other structure of this formula, so none was compared."], "structure": {"cell": {"a": 5.294, "b": 9.543, "c": 7.166}, "sites": [["La", "2a", 0, 0.0716, 0], ["La", "2a", 0, 0.3366, 0.3417], ["La", "2b", 0.5, 0.1653, 0.6578], ["Y", "2b", 0.5, 0.4366, 0.0067], ["Ag", "2a", 0, 0.3534, 0.7746], ["Ag", "2b", 0.5, 0.1617, 0.228]], "relaxed_in": "r²SCAN", "before_relaxation": {"source": "a calculated one from the Alexandria database", "space_group": "Pmc2_1", "cell": {"a": 5.313, "b": 9.595, "c": 7.099}, "sites": [["La", "2a", 0, 0.066, 0], ["La", "2a", 0, 0.3334, 0.3419], ["La", "2b", 0.5, 0.1677, 0.6674], ["Y", "2b", 0.5, 0.4421, 0.0134], ["Ag", "2a", 0, 0.3539, 0.7823], ["Ag", "2b", 0.5, 0.1606, 0.2284]]}}, "values": {"formation_energy_eV_per_atom": -0.179, "energy_above_hull_meV_per_atom": 19, "cohesive_energy_eV_per_atom": 3.79, "band_gap_eV": 0.0, "states_at_fermi_level_per_eV_per_atom": 0.97, "unenhanced_sommerfeld_coefficient_mJ_per_K2_per_mol_of_atoms": 2.3, "density_g_per_cm3": 6.62, "volume_Å3_per_atom": 30.17, "magnetic_order": "none", "dimensions_of_bonding": 3, "is_polar": true, "nearest_neighbours_Å": {"La–Ag": 3.0, "Y–Ag": 3.07}, "neighbours": {"La1": "5 Ag (1 at 3.14, 2 at 3.23 and 2 at 3.97 Å) and 8 La at 3.52 to 4.06 Å", "La2": "4 Ag (1 at 3.00, 1 at 3.11 and 2 at 3.23 Å), 4 La (1 at 3.52, 2 at 3.85 and 1 at 4.06 Å) and 4 Y (2 at 3.62 and 2 at 3.70 Å)", "La3": "4 Ag (1 at 3.08, 1 at 3.16 and 2 at 3.31 Å), 2 Y at 3.60 and 3.95 Å and 6 La (2 at 3.66, 2 at 3.72 and 2 at 3.85 Å)", "Y": "5 Ag (1 at 3.07, 2 at 3.23 and 2 at 3.84 Å), 6 La at 3.60 to 3.95 Å and 2 Y at 3.78 Å", "Ag1": "5 La at 3.00 to 3.31 Å and 4 Y (2 at 3.23 and 2 at 3.84 Å)", "Ag2": "1 Y at 3.07 Å and 9 La (6 at 3.08 to 3.23 and 3 at 3.97 to 4.09 Å)"}, "energy_above_that_mixture_meV_per_atom": 19}, "notes_on_the_results": {"notes": ["No lower state came from starting with parallel or opposed spins."]}, "run_times": {"relaxation_and_ground_state": ["The learned potential PET-MAD, first guess at the structure, which DFT may not use (12 atoms): 13 s on 4 vCPUs (AMD EPYC).", "r²SCAN single point, 13 runs (12 atoms): from 24 s (90 k-points, light settings) to 69 s (90 k-points, spin-polarised, light settings) on 4 vCPUs (AMD EPYC), summing to 13 min.", "r²SCAN single point, 7 runs (12 atoms): from 18 s to 27 s (both of those: 90 k-points, spin-polarised, light settings) on 16 vCPUs (AMD EPYC), summing to 2.5 min.", "r²SCAN relaxation (12 atoms, 120 k-points, 5 steps): 24 s on 16 vCPUs (AMD EPYC).", "r²SCAN single point with band energies (12 atoms, 120 k-points, bands at 135 k-points): 27 s on 16 vCPUs (AMD EPYC).", "Together these used 1.8 vCPU-hours."]}}